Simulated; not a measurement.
{"formula": "BaLa3Ru", "space_group": "Pmmm", "property": "orbital make-up of the electronic states", "method": {"name": "r²SCAN, with Löwdin's projections of the states", "program": "our DFT code", "known_error": "In our tests on 61 crystals, our DFT code and VASP agreed within 0.05 eV on a centre and 1 point on a share nine times in ten, but another choice of orbitals often changes a share by 10 to 60% of itself, and typically moves a centre by 0.1 eV, or by 0.3 for an early metal's d and 0.7 for a metal's p."}, "notes": ["Our DFT code projects the states on free atoms' orbitals, made orthogonal by Löwdin's method, and our own script averages over energy, so counts and shares are approximate.", "A shell's centre is the mean energy of the middle 80% of its filled states, over all its element's atoms, and its marks are the means around their 10% and 90% points. Its count includes its share of the bonds, so a formally empty shell has one too.", "Energies are from the Fermi level, and states are counted down to −12 eV, or −17 for Ba 5p and La 5d. A shell may have gaps between its marks, so its centre is a mean and needn't be a level. Weight in a distant band can pull a mark far out, and the centre too.", "Densities of states are of both spins, and are converged to about 5%, except beside narrow peaks and in dips. Those at the Fermi level are averaged over about 0.1 eV, so beside a steep edge they take in its tail.", "The rest of the states lies in shells that aren't named, such as most elements' outer s, or in no orbital, as between the atoms. Most metals' empty p shells aren't projected on, so their neighbours' counts and shares take in part of that weight.", "The empty d shell of Ba is projected on for the shares, and not for the counts.", "The d shells of Ba and La are wide enough to take in part of the neighbours' states, so their weight in the filled states and at the Fermi level can be too high.", "The f shell of La is empty in the free atom, so its count is mixed in from other states, and its weight in the filled states and at the Fermi level depends much on the projection.", "These states are calculated without spin–orbit coupling, which would split Ba 5p."], "values": {"filled_shells": {"Ba 5p": {"electrons_per_atom": 5.9, "centre_eV": -14.62, "lower_mark_eV": -14.8, "upper_mark_eV": -14.5}, "La 5d": {"electrons_per_atom": 2.2, "centre_eV": -1.49, "lower_mark_eV": -2.8, "upper_mark_eV": -0.3}, "La 4f": {"electrons_per_atom": 0.2, "centre_eV": -1.77, "lower_mark_eV": -2.7, "upper_mark_eV": -0.3}, "Ru 4d": {"electrons_per_atom": 7.4, "centre_eV": -2.35, "lower_mark_eV": -2.9, "upper_mark_eV": -1.6}}, "states_at_the_fermi_level_per_eV_per_atom": 1.18, "mean_states_per_eV_per_atom_in_ranges_from_the_fermi_level": {"−1.5 to 0 eV": 0.92, "−0.3 to 0 eV": 0.71, "0 to 0.3 eV": 1.7, "0 to 1.5 eV": 1.8}, "shares_at_the_fermi_level_percent": {"La 5d": 57, "Ba 5d": 22, "La 4f": 4, "Ru 4d": 3, "the rest": 14}, "states_at_the_fermi_level_per_eV_per_atom_of_its_element": {"Ba 5d": 1.33, "La 5d": 1.12, "La 4f": 0.08, "Ru 4d": 0.18}}, "structure": {"cell": {"a": 4.232, "b": 5.666, "c": 8.415}, "sites": [["Ba", "1a", 0, 0, 0], ["La", "1c", 0, 0, 0.5], ["La", "2t", 0.5, 0.5, 0.277], ["Ru", "1g", 0, 0.5, 0.5]], "relaxed_in": "r²SCAN", "starting_structure": "a calculated one from the Open Quantum Materials Database"}, "ground_state": {"method": "r²SCAN", "program": "our DFT code", "energy_above_hull_meV_per_atom": 59, "magnetic_order": "none"}, "notes_on_the_results": {"notes": ["Within 1.5 eV of the Fermi level the density of states, per eV and atom and averaged over about 0.1 eV, is highest (2.53) at +1.20 eV. Within 1.5 eV of the Fermi level it is lowest (0.55) at −0.25 eV."]}, "run_times": {"this_property": ["Our DFT code, r²SCAN single point with density of states, 2 runs (5 atoms, 315 k-points, 1,536-point k-mesh for the density of states): 18 to 22 s each on 16 vCPUs (AMD EPYC).", "Of these, the runs added for the analysis of the shells (methods run: r²SCAN) used 4.8 vCPU-minutes.", "Of these, the runs added for the analysis of the Fermi level (methods run: r²SCAN) used 5.9 vCPU-minutes.", "A calculation may also rest on runs that weren't added for it."]}}